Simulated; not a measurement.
{"fragment": "H", "formula": "H", "covered_by": "PF3*, 7 in the cell, or 4.4 a nm²", "face": "PtSi(011)", "about": "Part of a network of reactions for the thermal atomic layer deposition of PtSi on itself. The slab was cut from the crystal at rev-vdW-DF2's lattice (a = 5.657, b = 3.626, c = 5.967 Å), and is 8.2 Å thick, with its lowest 50% of atoms held and Si outermost. In rev-vdW-DF2 it had the lowest surface energy of 37 endings of 9 low-index faces that aren't polar, each in its smallest cell, at chemical potentials midway between those of the film's equilibria with its two neighbouring solids. In rev-vdW-DF2's tests of this slab with Cl, CO and an adatom, a finer k-mesh than the energies' moved an energy of adsorption by up to 0.02 eV (1.4%), and more held layers by 0.11 eV (9.7%), where the percentages are of those energies' mean size.", "method": "Plane-wave PAW DFT in our DFT code. rev-vdW-DF2 made the structures and vibrations, from starts that learned potentials proposed, and r²SCAN+rVV10, optB88-vdW and RPBE are single points on those structures. optB88-vdW is close kin to rev-vdW-DF2, so their agreement shows little. RPBE has no dispersion, so it binds large fragments too weakly, to the slab and to each other. A star marks what is adsorbed. Energies are electronic, with no zero-point energy unless they say so. PET-MAD ran with D3 dispersion. The slab is Pt48Si48, with its lowest 48 atoms held, in a cell of 1.58 nm² by 25 Å, with a dipole correction. Its k-mesh is 2×2 shifted for structures and 2×2 shifted for energies, which are extrapolated from a Gaussian smearing of 0.2 eV. Each energy had a search for lower electronic states. rev-vdW-DF2's also tested for a magnet, and the other methods have spin only where it found one. In a bond or a structure the slab's atoms are marked (s) and the layer's (l), and z is from the slab's highest atom under the layer alone. Atoms count as bonded within 1.22 times the sum of their covalent radii plus 0.1 Å, and hollows of different stacking aren't told apart. Wavenumbers are with the slab held still, so by the reduced mass the stretch of a bond to one of its atoms is too low, by up to about half where that atom is much the lighter. The layer is held still too, so the stretch of a heavy atom's bond to one of its light atoms can be several times too low. The layer's copies are spectators, and whatever the equation names is added to them. Every structure has that same count, which stay whole on the slab but are arranged anew, and its energy is taken against the layer alone, as its own search arranged it, which needn't be the lowest way. What is added can squeeze the spectators into the rest of a small cell, which can cost more than on a wide face at this coverage. Only a metal atom that is added, bare or in a complex, may bond to spectators, and not if one of its ligands is their like. Any other bond to one counts as another species, and so as another step. Whether such a layer would form, or last at a process's temperature, isn't tested here.", "the_layer_alone_in_rev-vdW-DF2": {"copies_by_their_bonds": {"P to 1 Pt": 3, "P to 1 Si": 2, "P to 2 Si": 2}}, "known_errors": ["Against 9 binding energies of H, O and small molecules on Ru, Rh and Ir, derived from measurements, the mean absolute error was 0.33 eV (29% of the mean size) in rev-vdW-DF2, 0.49 (43%) in r²SCAN+rVV10, 0.33 (29%) in optB88-vdW and 0.29 (25%) in RPBE. In rev-vdW-DF2, all of them were too strong. RPBE's error is mostly that of NH₃ and two alkanes, which it binds too weakly or not at all. In rev-vdW-DF2, 7 differences between them of over 0.2 eV (0.61 on average) were 25% off, and 100% had the right sign. So rev-vdW-DF2 missed our pass mark (0.2 eV and 25%, with differences under 50% off and 85% right in sign). Trends between faces are barely tested. No measured case had a halogen, a precursor or a large ligand, or was on Mo or a compound.", "That check is of clean faces. Among spectators only two values were checked, water's binding among O on Ru and CO's barrier to burning among O on Rh (with 0.44 of a layer, against the measured 0.5), and the mean absolute error was 0.18 eV (20% of the mean size) in rev-vdW-DF2, 0.33 (37%) in r²SCAN+rVV10, 0.18 (21%) in optB88-vdW and 0.27 (30%) in RPBE. These are too few for a pass.", "A lower arrangement may exist. A fragment that is no step's reactant has seldom had such a start.", "Of 161 random states and tops on covered faces, a search twice as long from another seed found one lower by over 0.1 eV for 29 (18%), by 1.12 eV at most, and only a higher one for 25. It found one for 1 of the 2 that had none.", "In 14 random cases with no spin in the narrower cells, VASP's r²SCAN+rVV10 gave the saddles' heights over their two ends within 0.008 eV of this program's on average (1.0% of their mean size), and 0.04 eV at worst."], "search": "The learned potential PET-MAD relaxed 60 starts, and then 32 changes to the lowest. Some were set aside, as a spectator rose out of contact with the slab (10 starts); a spectator broke up (2 starts); it bonded to a spectator (1 start). Another learned potential relaxed the lowest again. DFT relaxed 5 of the proposed structures.", "reaction": "0.5 H2(g) → H*", "its_energy_eV": {"covered": {"rev-vdW-DF2": -0.68, "r²SCAN+rVV10": -0.87, "optB88-vdW": -0.67, "RPBE": -0.6, "range": "0.27 eV, 38% of their mean size (0.20 eV without RPBE)", "signs": "agree"}, "clean": {"rev-vdW-DF2": -0.64, "r²SCAN+rVV10": -0.82, "optB88-vdW": -0.64, "RPBE": -0.59}}, "rise_from_the_clean_face_eV": {"rev-vdW-DF2": -0.04, "r²SCAN+rVV10": -0.05, "optB88-vdW": -0.04, "RPBE": 0.0, "range": "0.05 eV, of values near zero (0.01 eV without RPBE)", "signs": "too near zero to tell"}, "in_rev-vdW-DF2": {"bonded": "H to 1 Si", "bonded_on_the_clean_face": "H to 1 Si", "bonds_to_the_slab_Å": {"H1–Si(s)": [1.5]}, "bader_charge_e": -0.62, "work_function_eV": {"the_layer_alone": 5.04, "with_it": 5.04}, "wavenumbers_cm-1": "529 642 2076", "to_the_nearest_spectators_Å": ["H1–F(l) 2.61", "H1–F(l) 3.55", "H1–P(l) 3.62"], "structure_Å": "H1 0.00 0.00 1.23; Si(s) 0.20 -0.19 -0.24; F(l) -2.14 -1.00 2.35; F(l) 2.06 -2.76 2.06; P(l) 3.15 1.69 1.81"}, "notes_on_the_results": {"doubts": ["H*, with the layer, moves an atom of the slab by about 1.25 Å, so it doesn't simply lie on the face as that was cut."]}, "run_times": ["a search for a fragment's layers with the learned potential PET-MAD (144 atoms): 4,446 s on 16 vCPUs (AMD EPYC).", "anneals by molecular dynamics, and relaxations with a learned potential, and not DFT (124 atoms): 162 s on one shared H100.", "relaxations with a learned potential, and not DFT, 2 runs (124 to 125 atoms): 2 s each on one shared H100.", "rev-vdW-DF2 relaxation of a slab in our DFT code, 10 runs (124 to 125 atoms): 129 to 416 s each on 16 vCPUs (AMD EPYC).", "rev-vdW-DF2 single point on a slab in our DFT code, with a search for lower electronic states, 5 runs (124 to 125 atoms): 45 to 471 s each on 16 vCPUs (AMD EPYC, Intel Xeon).", "a search for a fragment's poses with the learned potential PET-MAD (97 atoms): 71 s on 16 vCPUs (AMD EPYC).", "a search for a fragment's poses among spectators with the learned potential PET-MAD (125 atoms): 832 s on 16 vCPUs (AMD EPYC).", "r²SCAN+rVV10 single point on a slab in our DFT code, with a search for lower electronic states, 3 runs (124 to 125 atoms): 189 to 522 s each on 16 vCPUs (AMD EPYC, Intel Xeon).", "optB88-vdW single point on a slab in our DFT code, with a search for lower electronic states, 3 runs (124 to 125 atoms): 80 to 132 s each on 16 vCPUs (AMD EPYC, Intel Xeon).", "RPBE single point on a slab in our DFT code, with a search for lower electronic states, 3 runs (124 to 125 atoms): 31 to 60 s each on 16 vCPUs (AMD EPYC, Intel Xeon).", "rev-vdW-DF2 force constants of an adsorbate by finite differences in our DFT code (125 atoms): 124 s on 16 vCPUs (AMD EPYC)."]}